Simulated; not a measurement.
{"formula": "Ag2ZnSnS4", "space_group": "I-4", "property": "spin–orbit splittings at the band edges", "method": {"name": "r²SCAN with spin–orbit coupling", "program": "dft", "known_error": "In our tests on 11 semiconductors with no atom heavier than tellurium, r²SCAN's split-off energies were typically 5% under the measured ones (in Carrier and Wei, arXiv:cond-mat/0403409), while its gaps are usually too narrow, and its spin splittings have had only one test against measurement (Sakano et al., arXiv:1205.3005)."}, "notes": ["The bands, and so the gap, were made self-consistent with spin–orbit coupling, with no atom moved.", "The remaining notes are on the crystal's structure and ground state.", "r²SCAN puts Cu's and Ag's filled d levels too high, so such a compound's gap is typically 0.6 to 1.1 eV too narrow, and can close."], "caution": "Some of these results are doubtful; see the notes after them.", "values": {"r²SCAN_gap_without_the_coupling_eV": 0.96, "r²SCAN_gap_with_the_coupling_eV": 0.95, "valence_top_at": "Γ", "conduction_bottom_at": "Γ", "valence_spin_splitting_meV": 2, "valence_spin_splitting_coefficient_α_eV_Å": 0.09, "conduction_spin_splitting_meV": 0, "conduction_spin_splitting_coefficient_α_eV_Å": 0.05}, "structure": {"cell": {"a": 5.82, "c": 10.853}, "sites": [["Ag", "2a", 0, 0, 0], ["Ag", "2c", 0, 0.5, 0.25], ["Zn", "2b", 0, 0, 0.5], ["Sn", "2d", 0, 0.5, 0.75], ["S", "8g", 0.2238, 0.2448, 0.6213]], "relaxed_in": "r²SCAN", "starting_structure": "a calculated one from the Alexandria database"}, "ground_state": {"method": "r²SCAN", "program": "dft", "energy_above_hull_meV_per_atom": 0, "magnetic_order": "none"}, "notes_on_the_results": {"notes": ["r²SCAN's gap with the coupling, 0.95 eV, is well under HSE06's with spin–orbit coupling, 1.63, which can make the spin splittings many times too large.", "Without the coupling, the valence edge at Γ has three levels within 219 meV. With it, the second pair of levels there lies 210 meV lower than the first, and the third 237 meV lower. The closest fit to one threefold level has a split-off energy of 43 meV. That doesn't count as a value, since unrelated levels can fit so small an energy by chance.", "Without the coupling, the conduction edge isn't a threefold level that lies clear of the other bands, so it gets no split-off energy.", "Spins at the valence edge: the band's two branches lie 1.9 meV apart. The edge lies 0.011 Å⁻¹ from Γ, where time reversal makes them meet, and under 1 meV higher than the band there. Near Γ they part by 2αk, with a linear coefficient α of 0.09 eV Å across [0 0 1] and next to nothing along it. The spins turn the opposite way to k as k goes round the point, in Dresselhaus's pattern. Their component along any one axis makes up at most 50% of their squared length, with each direction of k weighted by its splitting squared.", "Spins at the conduction edge: the band's two branches lie within 1 meV of each other. Near Γ they part by 2αk, with a linear coefficient α of 0.05 eV Å across [0 0 1] and next to nothing along it. The spins turn the opposite way to k as k goes round the point, in Dresselhaus's pattern. Their component along any one axis makes up at most 50% of their squared length, with each direction of k weighted by its splitting squared."]}, "run_times": {"this_property": ["r²SCAN+SOC single point with band energies (8 atoms, 75 k-points, with a search for the band edges): 61 s on 16 vCPUs (Intel Xeon)."]}}